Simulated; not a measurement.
{"formula": "Sr3Ru2O7", "space_group": "I4/mmm", "property": "Raman spectrum", "method": {"name": "harmonic modes at Γ, from force constants by displacements in r²SCAN", "program": "The DFT code, with our own scripts for the modes and their symmetries", "known_error": "In our tests on 8 metals, half of 23 measured Raman lines were met within 2.1%, but three were 13 to 15% off."}, "notes": ["Only a few kinds of bond are examined in naming a mode's motion, so it may also stretch others.", "The lines' areas aren't calculated.", "Scattering by magnons is left out.", "The k-points can move a metal's low modes far: in our tests a denser mesh raised one by half in one metal, and made a large imaginary one real in another.", "Wavevectors q are in the reciprocal axes of the conventional cell.", "The remaining notes are on the crystal's structure and ground state.", "A real form can lie above another if it is made at high pressure or temperature. DFT can also misrank two forms, as r²SCAN puts rutile above anatase, and hcp Co above bcc.", "Without a U, r²SCAN can turn an insulating oxide or halide with moments into a metal.", "r²SCAN can give a metal moments that are too large, or that the real one lacks, and can choose the wrong order."], "caution": "Some of these results are doubtful; see the notes after them.", "values": {"lines_allowed_by_symmetry": 10, "strongest_line_cm-1": null, "strongest_line_percent_of_area": null, "strongest_line_efficiency_1e-9_per_cm_per_sr": null, "total_efficiency_1e-9_per_cm_per_sr": null, "lines": [{"frequency_cm-1": 87, "symmetry": "Eg", "kinetic_energy_and_motion": "Sr 59%, Ru 27%"}, {"frequency_cm-1": 137, "symmetry": "Eg", "kinetic_energy_and_motion": "Ru 40%, Sr 38%, O 22%"}, {"frequency_cm-1": 175, "symmetry": "A1g", "kinetic_energy_and_motion": "Sr 78%"}, {"frequency_cm-1": 206, "symmetry": "A1g", "kinetic_energy_and_motion": "Ru 65%, Sr 19%, O 16%"}, {"frequency_cm-1": 243, "symmetry": "Eg", "kinetic_energy_and_motion": "O 97%"}, {"frequency_cm-1": 252, "symmetry": "B1g", "kinetic_energy_and_motion": "O 100%"}, {"frequency_cm-1": 276, "symmetry": "Eg", "kinetic_energy_and_motion": "O 75%, Ru 25%"}, {"frequency_cm-1": 367, "symmetry": "A1g", "kinetic_energy_and_motion": "O 81%, Ru 17%"}, {"frequency_cm-1": 585, "symmetry": "Eg", "kinetic_energy_and_motion": "O 92%; stretches Ru–O"}, {"frequency_cm-1": 616, "symmetry": "A1g", "kinetic_energy_and_motion": "O 91%; stretches Ru–O"}], "optical_modes_by_where_symmetry_allows_them": {"Raman": "4A1g + B1g + 5Eg", "infrared": "5A2u + 6Eu", "neither Raman nor infrared": "B2u"}}, "structure": {"cell": {"a": 3.942, "c": 20.278}, "sites": [["Sr", "2a", 0, 0, 0], ["Sr", "4e", 0, 0, 0.1837], ["Ru", "4e", 0, 0, 0.4024], ["O", "2b", 0, 0, 0.5], ["O", "4e", 0, 0, 0.3043], ["O", "8g", 0, 0.5, 0.0963]], "relaxed_in": "r²SCAN", "starting_structure": "a calculated one from the Materials Project"}, "ground_state": {"method": "r²SCAN", "program": "dft", "energy_above_hull_meV_per_atom": 6, "magnetic_order": "ferromagnetic", "kind_of_order_is_decided_in_this_method": false}, "notes_on_the_results": {"notes": ["In r²SCAN the crystal has no gap, so any laser would be in resonance.", "Its harmonic spectrum, by frozen waves, has a mode of 121i cm⁻¹ at q = (1/2, 1/2, 1/2), so the crystal may distort at 0 K, and all of this is for the undistorted structure. r²SCAN can invent an imaginary mode in a magnetic metal: in our test it gave a stable ferromagnet (hcp Co) a large one, in two programs.", "The remaining notes are on the crystal's structure and ground state.", "The crystal lies 6 meV per atom above another structure of this formula, one from the Materials Project in space group Ccce.", "The magnetic order is undecided, since the lowest states are too close to rank with confidence.", "The ground state leaves out spin–orbit coupling, which is strong on Ru, and can change or remove the moments, and with them the order and any gap."]}, "run_times": {"this_property": ["r²SCAN finite-difference Γ-point phonons with their ground state (12 atoms, 675 k-points, spin-polarised): 9.2 min on 16 vCPUs (AMD EPYC)."]}}